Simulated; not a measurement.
{"formula": "La2ZnCoO6", "space_group": "R-3", "property": "magnetic ordering temperature, exchange couplings and magnons", "method": {"name": "r²SCAN+U (U = 2.3 eV on Co) fit to collinear orders' energies, with a classical Monte Carlo", "program": "The DFT code and UppASD 6.0.2", "known_error": "On oxides and fluorides with a U it was mostly too low, and came within a quarter of the measured ordering temperature for 7 of 9 in our first test but only 1 of 11 in a second, where it gave 0.1 to 2 times the measured one, and it was far too high for a ferromagnetic iodide."}, "notes": ["The couplings are from the energies of collinear orders, with the relaxed crystal held. 14 runs were made, in cells of up to 40 atoms. The k-meshes have 20 to 48 points.", "The magnons are from linear spin-wave theory without anisotropy.", "The Curie–Weiss temperature is much rougher than an ordering temperature, and can have the wrong sign where couplings compete.", "A coupling's neighbours are the number of such pairs that an atom of its first site has, on average.", "With the same couplings, quantum spins S would have mean-field and Curie–Weiss temperatures (S + 1)/S times as large as these classical ones.", "With a U the couplings and magnons may still be too strong. Classical spins order too low, which can hide that in the temperature.", "The remaining notes are on the crystal's structure and ground state.", "In our tests on oxides, the gap in r²SCAN with a U missed measured ones by 0.5 eV on average, and was about as often too wide as too narrow.", "r²SCAN+U can choose the wrong magnetic order, or give one to a crystal that really has none."], "caution": "Some of these results are doubtful; see the notes after them.", "structure": {"cell": {"a": 5.52, "c": 13.184}, "sites": [["La", "6c", 0, 0, 0.2507], ["Zn", "3a", 0, 0, 0], ["Co", "3b", 0, 0, 0.5], ["O", "18f", 0.0161, 0.449, 0.2478]], "relaxed_in": "r²SCAN+U (U = 2.3 eV on Co)", "starting_structure": "a calculated one from the Open Quantum Materials Database"}, "values": {"neel_temperature_K": 4.2, "mean_field_temperature_K": 6.8, "curie_weiss_temperature_K": -18, "model_keeps_the_order": true, "magnon_bandwidth_meV": 6.4, "fastest_magnon_speed_km_per_s": 4.2, "slowest_magnon_speed_km_per_s": 1.3, "mean_spins_with_what_they_induce_μB": {"Co": 1.0}, "chief_couplings": [{"pair": "Co–Co", "distance_Å": 5.43, "neighbours": 6, "spins": "opposed", "J_meV": -0.41}, {"pair": "Co–Co", "distance_Å": 5.52, "neighbours": 6, "spins": "parallel", "J_meV": -0.24}, {"pair": "Co–Co", "distance_Å": 7.74, "neighbours": 6, "spins": "opposed", "J_meV": -0.12}]}, "ground_state": {"method": "r²SCAN+U", "program": "dft", "energy_above_hull_meV_per_atom": 0, "magnetic_order": "antiferromagnetic"}, "notes_on_the_results": {"notes": ["They are fitted to E = −Σ J e·e over pairs of unit vectors, so a positive J favours parallel spins. There are 4 couplings, out to 9.3 Å, which take in those of longer bonds. Of the couplings, 1 is too small to tell from none, and taken as none. The fit misses the energies by 0.02 meV per spin, where those energies span 3.2 meV per spin.", "All of one atom's couplings add up to: Co +1.75 meV. In such a sum each counts as positive where it favours this order. In the model, parallel spins lie 3.2 meV per spin above this order, with the structure held.", "In the model this order is stable against every small turn, so no spiral, canting or other order lies lower.", "Couplings that oppose this order cancel 45% of those that favour it. The Monte Carlo's figure is sensitive to errors in that share.", "The remaining notes are on the crystal's structure and ground state.", "The crystal's relaxation moved far from the starting structure.", "The crystal's relaxation began in space group P-1 with 10 atoms in the primitive cell, and ended within 0.03 Å of the higher symmetry of space group R-3."]}, "run_times": {"this_property": ["r²SCAN+U single point, 14 runs (spin-polarised): from 9 s (20 atoms, 36 k-points) to 26 s (40 atoms, 24 k-points) on 16 vCPUs (AMD EPYC), summing to 4.0 min.", "UppASD, classical Heisenberg Monte Carlo temperature scan with the model's ground state and spin waves (2 spins and 18 couplings per cell, supercells of some thousands of spins): 21 s on 16 vCPUs (AMD EPYC).", "Together these used 70 vCPU-minutes."]}}